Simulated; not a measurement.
{"formula": "Co4SnS8", "space_group": "F-43m", "property": "large polarons", "method": {"name": "r²SCAN, by Fröhlich's model and Feynman's solution of it, from the band masses, the Born charges and the vibrations at Γ", "program": "dft", "known_error": "In our tests on six simple semiconductors and halides, the electrons' coupling lay within 20% of the value that follows from measurements in five (listed by Devreese, arXiv:cond-mat/0004497) and was half of it in CuCl (whose measured phonon we took from memory), and holes, edges of d or f bands and compounds of Pb, Bi or Po weren't tested."}, "notes": ["Spin–orbit coupling is left out. Where an edge is made of the levels of Sn, other than s levels, it can change that carrier's mass severalfold, and the other values change with the mass.", "Masses are in electron masses, at the polar phonons' energy from each band edge, and α is the Fröhlich coupling. The model leaves out short-range forces, which can trap a carrier whatever its α.", "Here k is in the reciprocal vectors of the cell that is given."], "caution": "Some of these results are doubtful; see the notes after them.", "structure": {"cell": {"a": 9.742}, "sites": [["Co", "16e", 0.3808, 0.3808, 0.3808], ["Sn", "4a", 0, 0, 0], ["S", "16e", 0.1429, 0.1429, 0.1429], ["S", "16e", 0.6075, 0.6075, 0.6075]], "relaxed_in": "r²SCAN", "starting_structure": "a calculated one from the Alexandria database"}, "values": {"electron_frohlich_coupling": 0.049, "electron_polaron_binding_meV": 1.6, "electron_polaron_mass_m_e": 0.38, "hole_frohlich_coupling": 0.144, "hole_polaron_binding_meV": 4.6, "hole_polaron_mass_m_e": 3.4, "mean_longitudinal_polar_phonon_meV": 32}, "ground_state": {"method": "r²SCAN", "program": "dft", "energy_above_hull_meV_per_atom": 48, "magnetic_order": "none"}, "notes_on_the_results": {"notes": ["ε∞ is 13.36 and ε₀ is 14.1, and 1/ε∞ − 1/ε₀, as a mean over directions, is 0.00385. The longitudinal polar modes that screen most lie between 15 and 48 meV. One mean stands for them only roughly.", "Electrons, at X: the conductivity mass is 0.37, and α uses ⟨√m⟩² = 0.36. Summed over the polar modes, α is 0.05, and with a mean phonon of 32 meV the length √(ħ/2mω) is 18.2 Å. The polaron is bound by 1.6 meV, and its mass is 0.38.", "Holes, at a point near k = (0.54, 0.54, 0): the conductivity mass is 3.3, and α uses ⟨√m⟩² = 3.1. Summed over the polar modes, α is 0.14, and with a mean phonon of 32 meV the length √(ħ/2mω) is 6.2 Å. The polaron is bound by 4.6 meV, and its mass is 3.4. With the band's anisotropy, the coupling adds to the polaron's mass, to first order, as α = 0.17 would in a round band. By direction and band, the masses run from about 1.3 to 6.4 or more, so one mass stands for them only roughly.", "Each band within 0.12 eV of an edge is calculated out to 0.4 Å⁻¹ from it, and interpolated smoothly between the calculated directions. The conductivity mass is from the carriers' mean squared speed in those bands, by Boltzmann's weights. Their kT is set to two fifths of the phonons' energy, so that a parabolic band's current would be carried at that energy.", "For the coupling and the range of masses, a band is taken as a parabola in each direction, which understates α and the polaron's mass where it flattens further out. Where it doesn't reach the phonons' energy, the parabola is fitted where it comes nearest to that, and is rough. In the coupling, a split-off band counts by its Boltzmann factor at 300 K, or is left out if it's over 0.04 eV away and flat in some direction. A polaron's mass is the conductivity mass times the factor that Feynman's whole solution gives for the ellipsoid that best fits its band.", "With so narrow a calculated gap, ε∞ and a light band's mass can be far off, and the polarons' values with them.", "The remaining notes are on the crystal's structure and ground state.", "At its size, the gap in r²SCAN is typically 20 to 40% too narrow, by our tests, and can be under half the real one."]}, "run_times": {"this_property": ["r²SCAN DFPT Γ-point phonons, permittivity and Born charges with their ground state (13 atoms, 5×5×5 k-mesh, further k-points of its own for the field's response): 40 s on 16 vCPUs (AMD EPYC).", "r²SCAN single point with band energies (13 atoms, 5×5×5 k-mesh, bands at 56 k-points): 22 s on 4 vCPUs (Intel Xeon).", "r²SCAN single point with band energies (13 atoms, 5×5×5 k-mesh, bands at 98 k-points): 13 s on 16 vCPUs (AMD EPYC).", "r²SCAN single point with band energies (13 atoms, 5×5×5 k-mesh, bands at 169 k-points): 81 s on 4 vCPUs (Intel Xeon).", "Together these used 21 vCPU-minutes."]}}